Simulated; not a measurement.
{"material": "PtSn₄ on ZnO(000-1)", "family": "contacts to zinc oxide and gallium oxide", "design": {"semiconductor": "ZnO", "face": "(000-1)", "contact": "PtSn4"}, "name": "PtSn₄ on ZnO(000-1)", "semiconductor": "ZnO", "semiconductor_face": "(000-1)", "contact": "PtSn4", "contact_structure": "relaxed from COD 1522862", "contact_space_group": "Ccce", "spin": "none, so any magnetic order is left out", "terminating_element": null, "segregated_element": null, "method": "Periodic cells of alternating semiconductor and contact, each with two interfaces and its own orientation of the contact, which takes the strain. The learned potential PET-MAD chose each cell's endings and arrangement. Our DFT code then relaxed all but the semiconductor's middle in r²SCAN (with that build's own PAW datasets, at 570 eV). That build's own runs of the bulk crystals set its energies and levels against tables of the crystals' lattices, energies of formation and HSE06 band edges. Those tables and the comparison with measurements were made beforehand, with older builds of our DFT code. The potential searched the cell twice, on slabs with 6 and with 12 Å of the contact, and the first structure was kept unless the second was over 0.02 J/m² lower by that potential. A barrier joins r²SCAN's Fermi level to the bulk's HSE06 band edges through the electrostatic potential in that middle, with spin–orbit coupling in the valence edge. It is the named face's, and the interface energy is the mean of that face's and the opposite one's. The interface energy is against the bulk semiconductor and the strained contact, whose strain energy is the learned potential's, at the chemical potentials given, which are in the middle of any range that is left free, and against the pure element for any added atoms. That with no reservoir has each cell at the potentials that favour it least, of those that the two crystals allow. A relaxation has settled once its forces are under 0.12 eV/Å and the next step promises under 0.03 eV, or once they are under 0.35 eV/Å and two steps have gained under 0.03 eV.", "check_against_measurements": {"summary": "This method failed its comparison with measurements on such contacts. Against published electron barriers of 28 contacts on ZnO and β-Ga₂O₃, it was 0.57 eV off (root mean square), and 0.28 eV too low on average. The difference between two contacts was 0.75 eV off, which is worse than the 0.25 eV of predicting none, as it makes barriers vary with the metal far more than measured ones do. Compounds and interface energies are unchecked. That comparison came before the search was made to favour stoichiometric faces, and a rerun of most of its cases was still worse than predicting none. The calculated gaps of ZnO and β-Ga₂O₃ are only 2.50 and 4.19 eV, against a measured 3.35 (as quoted in Allen's thesis, University of Canterbury, 2008) and 4.88 (as quoted by Mock et al., Physical Review B 96, 245205, 2017), so hole barriers are probably too low. So these values are this method's, and aren't known to be a real contact's.", "properties": {}}, "notes": ["with one cell, the barrier is that of the arrangement found, and another search could give a different one", "on this polar face the barrier is rough, as the potential's slope in the semiconductor's middle is followed in a straight line to the face", "every interface is clean and at 0 K; the search lets the outer 3 to 4 Å of each crystal mix, which for a reactive metal can take up most or all of the contact, as that may be only 11 Å thick", "the search is short and can miss the lowest arrangement, and the barriers have no image lowering or band bending", "the k-mesh is shifted to leave out the zone's centre, so states at a band's very edge aren't sampled; a negative barrier means that the Fermi level lies in the band, and its size is rough", "VASP supplied the band edges' small steps from the k-mesh to the true extrema, and the spin–orbit shift", "in choosing the cells, any more or less O than a stoichiometric face has was priced at whichever end of the semiconductor's range of chemical potentials favours it least", "the search could add or remove outer atoms, so the element that meets the contact needn't be the one that usually ends this face"], "electron_barrier_eV": null, "hole_barrier_eV": null, "hse06_band_gap_eV": 2.5, "interface_energy_J_per_m2": 1.06, "interface_energy_with_no_reservoir_J_per_m2": 1.2, "values_are": "means over the cells", "cells_without_a_result": 0, "barrier_standard_error_eV": null, "barrier_standard_error_is": null, "chemical_potentials_against_the_elements_eV": {"Zn": -1.64, "O": -1.64, "Pt": -0.8, "Sn": -0.2}, "cells": [{"contact_face": "(001)", "contact_strains_percent": [0.1, -2.5], "area_angstrom2": 36.3, "formula": "O36Pt5Sn17Zn36", "electron_barrier_eV": null, "hole_barrier_eV": null, "interface_energy_J_per_m2": 1.06, "rough_electron_barrier_at_the_opposite_face_eV": null, "k_mesh": [6, 6, 1], "largest_force_eV_per_angstrom": 0.05, "relaxation_settled": true, "thickest_mixed_layer_angstrom": 0.0, "contact_atoms": 22, "contact_atoms_over_3.6_angstrom_from_the_semiconductors": 17, "structure_from_the_learned_potential": {"lattice_angstrom": [[6.478, -0.0, 0.0], [3.239, 5.61, 0.0], [-0.31, -2.022, 38.64]], "species": ["Sn", "Sn", "Sn", "Sn", "Pt", "Sn", "Sn", "Zn", "Zn", "Zn", "Zn", "O", "O", "O", "O", "Zn", "Zn", "Zn", "Zn", "O", "O", "O", "O", "Zn", "Zn", "Zn", "Zn", "O", "O", "O", "O", "Zn", "Zn", "Zn", "Zn", "O", "O", "O", "O", "Zn", "Zn", "Zn", "Zn", "O", "O", "O", "O", "Zn", "Zn", "Zn", "Zn", "O", "O", "O", "O", "Zn", "Zn", "Zn", "Zn", "O", "O", "O", "O", "Zn", "Zn", "Zn", "Zn", "O", "O", "O", "O", "Zn", "Zn", "Zn", "Zn", "O", "O", "O", "O", "Sn", "Sn", "Sn", "Pt", "Pt", "Sn", "Sn", "Sn", "Sn", "Pt", "Sn", "Sn", "Sn", "Sn", "Pt"], "cartesian_positions_angstrom": [[6.038, 1.246, -16.676], [2.425, 1.756, -16.703], [7.365, 4.468, -15.348], [4.324, 4.131, -15.338], [4.218, 1.494, -14.728], [2.111, 2.475, -13.458], [6.319, 0.496, -13.447], [6.479, -0.002, -10.879], [1.655, 2.822, -10.881], [4.84, 2.807, -10.482], [3.215, 0.03, -10.468], [6.501, 3.738, -10.171], [1.588, 0.96, -10.107], [3.237, 3.782, -10.097], [4.866, 0.931, -10.095], [3.226, 3.765, -8.094], [1.596, 0.954, -8.102], [6.501, 3.733, -8.099], [4.876, 0.93, -8.06], [3.231, 0.002, -7.552], [4.863, 2.818, -7.547], [1.627, 2.813, -7.506], [6.484, 0.008, -7.487], [0.002, 0.003, -5.486], [1.621, 2.808, -5.5], [3.235, 0.002, -5.526], [4.859, 2.81, -5.522], [4.851, 0.941, -4.934], [6.476, 3.747, -4.932], [1.626, 0.938, -4.923], [3.243, 3.74, -4.923], [4.858, 0.935, -2.929], [6.478, 3.74, -2.929], [1.619, 0.935, -2.929], [3.239, 3.74, -2.929], [0.0, 0.0, -2.296], [1.619, 2.805, -2.296], [3.239, -0.0, -2.296], [4.858, 2.805, -2.296], [0.0, 0.0, -0.316], [1.619, 2.805, -0.316], [3.239, -0.0, -0.316], [4.858, 2.805, -0.316], [4.858, 0.935, 0.316], [6.478, 3.74, 0.316], [1.619, 0.935, 0.316], [3.239, 3.74, 0.316], [4.858, 0.935, 2.296], [6.478, 3.74, 2.296], [1.619, 0.935, 2.296], [3.239, 3.74, 2.296], [0.0, 0.0, 2.929], [1.619, 2.805, 2.929], [3.239, -0.0, 2.929], [4.858, 2.805, 2.929], [-0.0, 0.0, 4.902], [1.625, 2.795, 4.903], [3.231, -0.009, 4.903], [4.857, 2.803, 4.898], [4.852, 0.934, 5.529], [6.48, 3.729, 5.535], [1.618, 0.929, 5.551], [3.241, 3.74, 5.54], [4.835, 0.928, 7.491], [6.5, 3.709, 7.5], [3.242, 3.754, 7.507], [1.616, 0.92, 7.528], [6.48, 5.576, 8.133], [1.645, 2.8, 8.153], [6.448, 0.009, 8.153], [4.859, 2.8, 8.156], [6.403, 5.533, 10.099], [4.867, 2.795, 10.103], [6.442, 0.107, 10.123], [1.714, 2.715, 10.128], [1.621, 0.888, 10.675], [6.543, 3.644, 10.772], [3.271, 3.807, 10.786], [4.742, 0.948, 10.819], [3.786, 4.206, 12.84], [4.256, 0.87, 12.948], [6.755, 3.507, 12.943], [6.63, 1.015, 14.015], [2.506, 2.431, 14.43], [5.588, 5.36, 15.427], [9.051, 4.812, 15.773], [7.013, 2.476, 16.507], [4.126, 2.123, 16.625], [7.179, 5.127, 17.729], [1.619, 0.67, 18.713], [3.04, 3.948, 18.814], [4.609, 1.152, 19.904], [6.496, 3.455, 19.86], [2.294, 2.283, 20.951]]}, "structure_relaxed_in_r2scan": {"lattice_angstrom": [[6.478, 0.0, 0.0], [3.239, 5.61, 0.0], [-0.359, -1.971, 38.618]], "species": ["Sn", "Sn", "Sn", "Sn", "Pt", "Sn", "Sn", "Zn", "Zn", "Zn", "Zn", "O", "O", "O", "O", "Zn", "Zn", "Zn", "Zn", "O", "O", "O", "O", "Zn", "Zn", "Zn", "Zn", "O", "O", "O", "O", "Zn", "Zn", "Zn", "Zn", "O", "O", "O", "O", "Zn", "Zn", "Zn", "Zn", "O", "O", "O", "O", "Zn", "Zn", "Zn", "Zn", "O", "O", "O", "O", "Zn", "Zn", "Zn", "Zn", "O", "O", "O", "O", "Zn", "Zn", "Zn", "Zn", "O", "O", "O", "O", "Zn", "Zn", "Zn", "Zn", "O", "O", "O", "O", "Sn", "Sn", "Sn", "Pt", "Pt", "Sn", "Sn", "Sn", "Sn", "Pt", "Sn", "Sn", "Sn", "Sn", "Pt"], "cartesian_positions_angstrom": [[6.022, 1.237, -16.688], [2.411, 1.721, -16.702], [7.412, 4.429, -15.367], [4.298, 4.087, -15.341], [4.224, 1.459, -14.724], [2.092, 2.417, -13.476], [6.341, 0.463, -13.471], [6.474, -0.011, -10.91], [1.669, 2.833, -10.917], [4.836, 2.814, -10.542], [3.209, 0.04, -10.503], [6.496, 3.744, -10.194], [1.58, 0.966, -10.119], [3.241, 3.78, -10.095], [4.861, 0.939, -10.112], [3.224, 3.768, -8.117], [1.587, 0.96, -8.136], [6.498, 3.736, -8.142], [4.874, 0.935, -8.097], [3.228, 0.004, -7.549], [4.866, 2.821, -7.537], [1.619, 2.819, -7.5], [6.477, 0.014, -7.48], [0.002, 0.008, -5.5], [1.62, 2.812, -5.515], [3.236, 0.004, -5.545], [4.862, 2.813, -5.537], [4.85, 0.944, -4.92], [6.476, 3.75, -4.918], [1.627, 0.941, -4.912], [3.244, 3.742, -4.913], [4.858, 0.935, -2.929], [6.478, 3.74, -2.929], [1.619, 0.935, -2.929], [3.239, 3.74, -2.929], [0.0, 0.0, -2.296], [1.619, 2.805, -2.296], [3.239, 0.0, -2.296], [4.858, 2.805, -2.296], [0.0, 0.0, -0.316], [1.619, 2.805, -0.316], [3.239, 0.0, -0.316], [4.858, 2.805, -0.316], [4.858, 0.935, 0.316], [6.478, 3.74, 0.316], [1.619, 0.935, 0.316], [3.239, 3.74, 0.316], [4.858, 0.935, 2.296], [6.478, 3.74, 2.296], [1.619, 0.935, 2.296], [3.239, 3.74, 2.296], [0.0, 0.0, 2.929], [1.619, 2.805, 2.929], [3.239, 0.0, 2.929], [4.858, 2.805, 2.929], [0.009, 0.001, 4.915], [1.637, 2.79, 4.917], [3.237, -0.01, 4.919], [4.864, 2.802, 4.909], [4.859, 0.932, 5.519], [6.49, 3.724, 5.521], [1.624, 0.926, 5.552], [3.251, 3.74, 5.533], [4.848, 0.924, 7.497], [6.516, 3.694, 7.501], [3.257, 3.754, 7.517], [1.623, 0.913, 7.555], [6.495, 5.562, 8.101], [1.664, 2.796, 8.136], [6.452, 0.004, 8.152], [4.874, 2.795, 8.146], [6.435, 5.506, 10.078], [4.901, 2.792, 10.105], [6.451, 0.104, 10.149], [1.75, 2.716, 10.135], [1.653, 0.876, 10.601], [6.582, 3.634, 10.751], [3.304, 3.799, 10.781], [4.747, 0.938, 10.803], [3.788, 4.15, 12.852], [4.238, 0.846, 12.937], [6.679, 3.497, 12.952], [6.643, 0.994, 13.887], [2.502, 2.399, 14.453], [5.557, 5.389, 15.426], [8.968, 4.89, 15.707], [7.006, 2.54, 16.457], [4.108, 2.137, 16.624], [7.171, 5.169, 17.768], [1.59, 0.725, 18.705], [3.021, 3.935, 18.799], [4.599, 1.163, 19.898], [6.427, 3.507, 19.813], [2.263, 2.315, 20.92]]}}], "notes_on_the_results": {"why_null": "Values of electron_barrier_eV, hole_barrier_eV, barrier_standard_error_eV, barrier_standard_error_is and rough_electron_barrier_at_the_opposite_face_eV that aren't known to be sound are left out.", "notes": ["the search could add or remove atoms at the chemical potentials given, as if from a reservoir, and the interface energy includes what that gained; had the two crystals been their only source, with pure elements left over, the same cells would give 1.20 J/m², or less if those elements reacted in turn"]}, "run_times": ["structure search with the learned potential PET-MAD (99 atoms): 549 s on 16 vCPUs (AMD EPYC).", "structure search with the learned potential PET-MAD (94 atoms): 726 s on 16 vCPUs (Intel Xeon).", "r²SCAN relaxation of a contact's cell in our DFT code (94 atoms): 119 s on 16 vCPUs (AMD EPYC).", "r²SCAN single point of a contact's cell in our DFT code (94 atoms): 138 s on 16 vCPUs (AMD EPYC).", "r²SCAN single point of the bulk semiconductor in our DFT code (4 atoms): 3 s on 16 vCPUs (AMD EPYC).", "r²SCAN single points of the bulk references in our DFT code, 5 runs (2 to 10 atoms): 5 to 40 s each on 8 vCPUs (AMD EPYC, Intel Xeon).", "r²SCAN single points of the bulk references in our DFT code (1 atoms): 4 s on 16 vCPUs (AMD EPYC)."]}